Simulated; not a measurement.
{"film": "amorphous In–Ga–Zn oxide (In:Ga:Zn = 1:2:1)", "defect": "an oxygen vacancy", "series": "Oxygen vacancies in amorphous In–Ga–Zn oxide (In:Ga:Zn = 1:2:1), from site to site", "method": "Plane-wave PAW DFT in our DFT code, at the one k-point (¼, ¼, ¼) and at the film's own fixed lattice. r²SCAN found the structures, with the middle of a smooth cutoff at 330 eV in the searches and then at 540 eV. HSE06, DD-PBE0 and HISS are single points at those structures, at 510 eV. DD-PBE0 has 1/ε∞ = 0.287 of exact exchange, by the film's calculated ε∞, and HISS is a double range-separated hybrid. An even number of electrons was relaxed without spin, and then tested for a lower magnetic state in r²SCAN, but in the hybrids only at saddles with a narrow gap. \"HSE06, relaxed\" is no single point, but has each structure converged again in HSE06. At each charge DFT relaxed starting structures about the site, and for a full shell that stayed there a learned potential proposed more. The lowest form at the site was taken, which needn't be the lowest in the cell. Where hops were searched, it then settled, step by step, into any lower minimum that it reaches with its electrons kept, either over less than 0.2 eV or, if that minimum is no hop away, by a way no higher than its lowest hop. Values are for the settled form unless they say otherwise. A vacancy lies at that O site of the perfect film which is left over when all O are matched to those by the least movement, so it can move while trapped electrons stay on some of the same metals. An ionised one often settles at another site, and its main level then includes that move. Annealing, which wasn't done, would let an ionised one find lower sites and the glass close up further about it, and so raise its levels. A formation energy has the Fermi level at the conduction edge, counts O from ½O₂ and H from ½H₂ at rest, and has Kumagai and Oba's correction for a charge's images. A level (q/q′) is the Fermi level at which those charges tie. Levels are counted from the same method's conduction edge in the perfect cell, with its atoms at rest, so a negative one is in the gap and a positive one in the band. That edge is at Γ, from a 2×2×2 mesh. Electrons that spread over more than a quarter of the atoms are the band's, and give no value. Atoms' shares and charges, lengths and harmonic wavenumbers are r²SCAN's. A free energy adds the ideal gas and three modes for each atom that comes or goes, and no other change in the film's vibrations or edges. To see whether the glass itself had relaxed, each full shell's form was undone, with any missing O put back in the best of up to 25 holes. A form one hop away wasn't, and may include such a gain. It's the end of one of the lowest few hops, and others may end lower. In, Ga and Zn count as bonded to O within 2.65, 2.35 and 2.5 Å, and to H within 2.45, 2.2 and 2.25. A bond to O is broken or made if it passes that by 0.15 Å on both sides. Coordinates are in Å from the O, the vacant site, the H or the middle of two H.", "film's_making": "The film is modelled by 8 cubic, periodic and stoichiometric cells of 171 atoms, with no surface and no hydrogen of their own. A learned potential cooled each from a melt, at 10 K/ps from 1,900 to 700 K, at no pressure. r²SCAN relaxed the cells to zero pressure, though a cube keeps a shear stress of about 1 GPa, and aged them: it put a vacancy (neutral, and +2) or a proton at each O, or a hydride beside each metal atom, relaxed, undid that and relaxed again, and kept any form that was over 0.04 eV lower with no O–O or metal–metal bond. A wider search can still find lower ones. A sputtered or ALD film isn't made so, and its structure may differ.", "known_errors": "At 34 sites r²SCAN's search was repeated with twice the effort and another seed. Of their 60 forms, 49 kept their energy within 0.05 eV. Seven came out lower, by up to 0.4 eV (about 30% of r²SCAN's gap), and four higher, by up to 0.75. Forms in five compositions were relaxed again in cells eight times as large, in r²SCAN at the lower cutoff and with no new search. Some bare vacancies then gave their electrons to the band, and fell by 0.4 to 1.5 eV (30% of r²SCAN's gap or more), so the small cell can hold forms that a film wouldn't. They were all three neutral ones whose filled level lay within 0.3 eV of the conduction edge, three of 13 from there to 0.7, and seven of nine at +1 within 0.6, but none of 13 deeper forms. With electrons kept at the defect, 39 levels moved by 0.05 eV (root mean square; 4% of that gap), and 81 formation energies by 0.06, but 20 others, in which more than five atoms move over 0.5 Å, by 0.18 (15%). At the same structures, 16 r²SCAN levels differed in VASP by 0.04 eV, and 40 formation energies by 0.07 (root mean squares; 3 and 5% of the gap). From each method's conduction edge, 29 levels lay on average 0.57 eV higher in r²SCAN than in the RPA with G₀W₀'s edge, and 0.40 higher in HSE06 (19 and 14% of G₀W₀'s gap). DD-PBE0's and HISS's differed from the RPA's by 2 and 5% of it (root mean squares), though their gaps are 17% wider. Where the ionised vacancy barely stays at its site, how far it settles depends on the search. ", "lab_check": "We found no measured thermodynamic level or formation energy of this defect in an amorphous film, so those and their trends with composition are unchecked. In crystalline ZnO, each method makes the vacancy deep, with no stable +1 charge, as is observed. Its filled level's depth there was 32% (1.0 eV) less than its absorption peak's energy in HSE06, which misses our bar of 0.8 eV, and 9 to 11% less in DD-PBE0 and HISS. With no bar set, 53 neutral vacancies' filled levels in amorphous InGaZnO₄ were compared with the mean optical depths of states in two sorts of transistor, which were put down to vacancies only by comparison with DFT. On average HSE06's were 17 and 31% too shallow, DD-PBE0's 36 and 13% too deep, and HISS's within 15%. HSE06's gap of amorphous InGaZnO₄ is 21% under measured ones, and DD-PBE0's and HISS's are 8 to 9% over.", "cell": {"atoms": "In18 Ga36 Zn18 O99", "side_Å": 12.81, "film's_density_g/cm³": 5.66}, "site": "cell 7, site 73 (InGa3), an O that was chosen at random, apart from its cell's others", "that_O_in_the_perfect_film": {"its_metals_(and_how_many_O_each_has)": "Ga at 2.03 Å (5 O), Ga at 2.04 Å (5 O), Ga at 2.08 Å (5 O), In at 2.15 Å (5 O)", "Bader_charge_e": -1.32, "electron's_potential_energy_over_the_mean_at_O_eV": -0.11, "atoms_within_3.5_Å_xyz": "O 0.00 0.00 0.00; Ga 1.26 1.55 0.37; Ga -0.97 1.12 -1.40; Ga -1.82 -0.50 0.88; In 1.59 -1.42 -0.28; O -2.39 0.89 -0.21; O 2.62 0.45 -0.45; O -0.02 2.62 -0.79; O -2.04 -2.00 -0.25; O 1.23 1.22 2.29; O -0.07 0.46 -2.88; O -1.32 -0.24 2.63; O 0.03 -2.35 -2.25; O 0.65 -3.26 0.33; Ga -0.78 -3.22 -0.80; O 2.83 -1.36 1.54"}, "cell's_gap_eV": {"r²SCAN": 1.63, "HSE06": 2.77, "DD-PBE0": 3.84, "HISS": 3.74, "HSE06, relaxed": 2.82}, "calculated_static_permittivity_in_the_correction": 12.2, "charges": [{"charge": "+2", "starting_structures": "28, of which 3 went to another place or bonding", "film's_change": {"furthest_move": "In by 1.53 Å", "move_over_0.5_Å": "1 In, 3 O, 3 Zn and 1 Ga", "bonds_broken": "3 In–O and 4 Zn–O", "bonds_made": "2 In–O, 1 Ga–O and 3 Zn–O"}, "atoms_within_3.5_Å_xyz": "In 1.01 -1.30 1.14; O 2.06 0.11 -0.11; O -0.70 -0.39 2.00; Ga 1.35 1.76 0.44; Ga -2.12 -0.50 0.82; O -2.26 0.84 -0.43; O 0.01 2.51 -0.62; Ga -1.06 1.53 -1.82; O -2.03 -1.97 -0.36; O -0.05 0.41 -2.87; O 1.31 1.27 2.29; O 0.57 -3.26 0.45; Ga -0.73 -3.21 -0.83", "formation_energy_eV": {"r²SCAN": 3.53, "HSE06": 3.64, "DD-PBE0": 4.56, "HISS": 4.62, "HSE06, relaxed": 3.69}, "of_which_the_images'_correction_in_r²SCAN_eV": 0.35, "a_lower_form_one_hop_away": {"hop": "the vacancy moves", "barrier_in_r²SCAN_eV": 0.66, "formation_energy_eV": {"r²SCAN": 3.19, "HSE06": 3.25, "DD-PBE0": 4.15, "HISS": 4.11, "HSE06, relaxed": 3.29}}}, {"charge": "+1", "starting_structures": "8, of which 8 gave electrons to the conduction band", "no_form": "r²SCAN found none here, and the hybrids weren't tried."}, {"charge": "0", "starting_structures": "35, of which 1 gave electrons to the conduction band", "trapped_electrons": {"of_the_highest_filled_level": "Ga with 3 O has 21% (and gains 0.62 e), In with 4 O has 19% (and gains 0.58 e)", "closest_of_those_metals": "Ga–In at 2.70 Å, against 3.72 in the perfect film"}, "film's_change": {"furthest_move": "Ga by 0.77 Å", "move_over_0.5_Å": "2 Ga, 1 Zn and 2 O", "bonds_broken": "2 Ga–O and 2 Zn–O", "bonds_made": "1 Ga–O and 1 Zn–O"}, "atoms_within_3.5_Å_xyz": "Ga -1.08 -0.65 0.65; In 1.41 -1.39 -0.07; O -1.88 0.73 -0.38; Ga 1.48 1.76 0.38; Ga -0.92 1.52 -1.85; O 2.56 0.44 -0.40; O 0.17 2.57 -0.70; O 1.20 1.27 2.21; O -1.32 -0.27 2.47; O 0.06 0.38 -2.89; O -1.99 -2.13 -0.20; O -0.10 -2.50 -2.35", "trapped_electrons'_Kohn–Sham_level_eV": {"r²SCAN": -1.11, "HSE06": -1.79, "DD-PBE0": -2.75, "HISS": -2.42, "HSE06, relaxed": -1.82}, "formation_energy_eV": {"r²SCAN": 4.03, "HSE06": 3.73, "DD-PBE0": 3.78, "HISS": 4.05, "HSE06, relaxed": 3.72}}], "level_(+2/0)_from_the_conduction_edge_eV": {"r²SCAN": 0.25, "HSE06": 0.04, "DD-PBE0": -0.39, "HISS": -0.29, "HSE06, relaxed": 0.02}, "that_level_with_the_lower_forms_one_hop_away_eV": {"r²SCAN": 0.42, "HSE06": 0.24, "DD-PBE0": -0.18, "HISS": -0.03, "HSE06, relaxed": 0.22}, "stable_charge_at_the_conduction_edge,_before_any_hop": {"r²SCAN": "+2", "HSE06": "+2", "DD-PBE0": "0", "HISS": "0", "HSE06, relaxed": "+2"}, "those_methods_agree_on_it": false, "notes": ["At charge +2, the film doesn't go back once the defect is undone, but in r²SCAN stays 0.52 eV over where it began."], "note_on_the_runs": "A run of rough relaxations has up to four, with the time of all and the steps of the longest.", "run_times": ["rough r²SCAN relaxations of a search, in our DFT code, 41 runs (170 to 171 atoms): 40 to 715 s each on 8 vCPUs (AMD EPYC).", "relaxations with a learned potential, and not DFT, 2 runs (170 atoms): 5 to 6 s each on one shared H100.", "r²SCAN relaxation and single point, in our DFT code, 4 runs (170 to 171 atoms): 175 to 215 s each on 8 vCPUs (AMD EPYC).", "single points in HSE06, DD-PBE0, HISS, with the search for lower states, in our DFT code, 3 runs (170 to 171 atoms): 53 to 68 s each on one H200.", "HSE06 relaxation and single point, in our DFT code, 3 runs (170 to 171 atoms): 22 to 31 s each on one H200.", "rough r²SCAN relaxations of a search, in our DFT code, 5 runs (170 atoms): 510 to 1,503 s each on 4 vCPUs (Intel Xeon).", "the molecule O₂ in each method, in our DFT code (2 atoms): 88 s on one H200.", "r²SCAN force constants by finite differences, in our DFT code (171 atoms): 189 s on 8 vCPUs (AMD EPYC).", "r²SCAN relaxation and single point, in our DFT code (171 atoms): 12 s on one H200.", "single points in r²SCAN, HSE06, DD-PBE0, HISS, with the search for lower states, in our DFT code (171 atoms): 122 s on one H200.", "single points in HSE06, with the search for lower states, in our DFT code (171 atoms): 40 s on one H200."]}